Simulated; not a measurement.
{"formula": "CaIrPd", "space_group": "Imma", "property": "Bader charges", "method": {"name": "r²SCAN, with Bader's analysis of the density", "program": "our DFT code", "known_error": "In our tests on over 100 crystals, our DFT code's and VASP's mean charges of an element differed by 0.01 e in the median, and by about 0.3 e at most, in perchlorates, where our DFT code's match a calculation with all the electrons."}, "notes": ["A Bader charge is not an oxidation state: in a salt it's usually smaller, and in an alloy it also counts how the atoms share the space.", "Our own script averages the atoms' charges, and gives any maximum of the density on a bond between two like atoms of a non-metal or metalloid to those atoms.", "Electrons between the atoms, as in an electride, count as an atom's unless the density has a maximum there.", "The values leave out spin–orbit coupling."], "values": {"mean_charges_e": {"Ca": 1.38, "Ir": -0.82, "Pd": -0.56}, "mean_basin_volumes_Å3": {"Ca": 12.8, "Ir": 22.3, "Pd": 19.6}}, "structure": {"cell": {"a": 5.135, "b": 5.422, "c": 7.847}, "sites": [["Ca", "4e", 0, 0.25, 0.6197], ["Ir", "4c", 0.25, 0.25, 0.25], ["Pd", "4a", 0, 0, 0]], "relaxed_in": "r²SCAN", "starting_structure": "a calculated one from the Alexandria database"}, "ground_state": {"method": "r²SCAN", "program": "our DFT code", "energy_above_hull_meV_per_atom": 48, "magnetic_order": "none"}, "run_times": {"this_property": ["Our DFT code, r²SCAN single point with Bader charges (6 atoms, 10×10×10 k-mesh): 19 s on 4 vCPUs (AMD EPYC)."]}}